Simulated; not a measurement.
{"formula": "La2ZrO5", "space_group": "Pnma", "property": "band gap under pressure", "method": {"name": "r²SCAN, from cells of slightly less and more volume with the shape and atoms relaxed, at 0 K", "program": "dft", "known_error": "In our tests of r²SCAN on nine mostly stiff crystals without moments, the gap's dE/d ln V was on average 1.0 eV from the measured one and its dE/dP 7 meV per GPa, though a soft crystal's error per GPa can be many times that."}, "notes": ["The remaining notes are on the crystal's structure and ground state.", "The gap in r²SCAN is typically 20 to 30% too narrow, by our tests."], "caution": "Some of these results are doubtful; see the notes after them.", "values": {"gap_slope_with_pressure_meV_per_GPa": -16.2, "gap_slope_with_log_volume_eV": 2.3, "least_direct_gap_slope_with_log_volume_eV": 0.44, "hydrostatic_bulk_modulus_GPa": 142}, "structure": {"cell": {"a": 7.765, "b": 3.907, "c": 16.525}, "sites": [["La", "4c", 0.1159, 0.25, 0.0832], ["La", "4c", 0.1322, 0.25, 0.7433], ["Zr", "4c", 0.1236, 0.25, 0.4289], ["O", "4c", 0.2882, 0.25, 0.3323], ["O", "4c", 0.3516, 0.25, 0.4986], ["O", "4c", 0.3922, 0.25, 0.6738], ["O", "4c", 0.4059, 0.25, 0.9671], ["O", "4c", 0.413, 0.25, 0.1518]], "relaxed_in": "r²SCAN", "starting_structure": "a calculated one from the Alexandria database"}, "ground_state": {"method": "r²SCAN", "program": "dft", "energy_above_hull_meV_per_atom": 20, "band_gap_eV": 4.25, "magnetic_order": "none"}, "notes_on_the_results": {"notes": ["With 2% less and more volume (steps of 0.02 in ln V), and the shape and atoms relaxed, the pressure changes by +2.97 and −2.70 GPa, which is a bulk modulus of 142 GPa. Each 1% of volume changes a by 0.46%, b by 0.20% and c by 0.34%.", "The r²SCAN gap changes by −49 meV when squeezed and by +43 meV when stretched, so dE/d ln V is 2.30 eV and dE/dP is −16.2 meV per GPa.", "The least direct gap changes by −10 meV when squeezed and by +7 meV when stretched, so its dE/d ln V is 0.44 eV and its dE/dP is −3.1 meV per GPa.", "A slope of under 1 eV in the volume is within the method's error, so even its sign is unsure."]}, "run_times": {"this_property": ["r²SCAN relaxation in a fixed cell, 8 runs (32 atoms, 80 k-points): from 28 s (5 steps) to 67 s (6 steps) on 16 vCPUs (AMD EPYC), summing to 6.0 min.", "r²SCAN single point with band energies, 3 runs (32 atoms): from 20 s (16 k-points, bands at 45 k-points) to 25 s (16 k-points, bands at 44 k-points) on 16 vCPUs (AMD EPYC), summing to 70 s.", "Together these used 1.9 vCPU-hours."]}}